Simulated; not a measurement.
{"formula": "SrCaZnSn", "space_group": "F-43m", "property": "optical response and colour of a metal", "method": {"name": "r²SCAN", "program": "dft", "known_error": "In our tests on 21 metals, its reflectance near 633 nm missed the measured one by 4 percentage points in the median, but by 19 to 28 in copper, TiN and AuAl₂, and in an earlier test by 38 in VN."}, "notes": ["The spectrum is that of independent particles, without local fields or spin–orbit coupling. The free electrons' damping isn't calculated, but taken as 0.1 eV. The transitions between bands are smeared by 0.1 eV, and their lifetimes, which would smooth peaks and dips, are left out.", "A reflectance is a flat surface's at normal incidence, and the colour is that of its mirror reflection in daylight. They and ε are means over polarisations. The film is free-standing and has that mean ε, and the sunlight is AM1.5G. The sphere is far smaller than the wavelength, and a value for a range is a mean over photon energy. The dip is the lowest clear local minimum from 390 to 750 nm, and its place is only rough."], "caution": "Some of these results are doubtful; see the notes after them.", "values": {"unscreened_plasma_energy_of_free_electrons_eV": null, "lowest_plasmon_eV": null, "interband_onset_eV": null, "reflectance_percent": {"450 nm": 60, "550 nm": 54, "633 nm": 56, "650 nm": 56}, "permittivity_at_633_nm": {"ε1": -4.4, "ε2": 15}, "dip_in_reflectance": {"wavelength_nm": 510, "reflectance_percent": 45}, "interband_ε2": {"0.5 eV": 95, "0.75 eV": 68, "1 eV": 39, "1.25 eV": 48, "1.5 eV": 19, "2 eV": 15, "3 eV": 8.5, "5 eV": 5.1}, "plasmonic_quality_−ε1/ε2_at_633_nm": 0.28, "colour_CIELAB": {"L*": 78, "a*": 8, "b*": -5, "C*": 9}, "sunlight_absorbed_by_an_opaque_piece_percent": 38, "daylight_through_a_10_nm_film_percent": 33, "absorption_of_a_small_sphere_in_water_um2_per_um3": {"400 to 700 nm": 21, "700 to 1350 nm": 5.3}, "mean_interband_ε2_from_800_to_2500_nm": 52}, "structure": {"cell": {"a": 7.749}, "sites": [["Sr", "4a", 0, 0, 0], ["Ca", "4b", 0.5, 0.5, 0.5], ["Zn", "4c", 0.25, 0.25, 0.25], ["Sn", "4d", 0.75, 0.75, 0.75]], "relaxed_in": "r²SCAN", "starting_structure": "a calculated one from the Alexandria database"}, "ground_state": {"method": "r²SCAN", "program": "dft", "energy_above_hull_meV_per_atom": 119, "magnetic_order": "none"}, "notes_on_the_results": {"notes": ["In this method it is a semimetal, whose few free carriers depend on how the Fermi level is smeared. Their plasma energy comes out about 0.8 eV, which is too rough to count as a value, and the plasmon gets none either.", "Up to 8 eV, the mean ε₂ of the transitions between bands has local peaks of 96 at 0.6 eV, 17 at 2.6 eV and 6.1 at 5.2 eV. It is already over 1 at 0.3 eV, the lowest energy that is looked at, so no onset is given.", "Between 0.5 and 5 eV, a small sphere of it in water absorbs with its most prominent peak at 4.12 eV, where its cross-section for each volume is 104 μm² per μm³ and ε is −2.3 + 3.8i. The sphere's plasmon needs ε₁ near −3.5 and a small ε₂.", "The remaining notes are on the crystal's structure and ground state.", "The ground state's bands, in r²SCAN, touch or overlap only slightly, and that functional can close a real gap."]}, "run_times": {"this_property": ["r²SCAN single point with independent-particle optics (4 atoms, 8×8×8 k-mesh, 66 bands, k·p interpolation between the k-points): 29 s on 4 vCPUs (AMD EPYC)."]}}